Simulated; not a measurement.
{"formula": "Zn2Mo3O8", "space_group": "P6_3mc", "property": "core-level binding energy in X-ray photoemission", "of": {"line": "O 1s"}, "method": {"name": "HSE06 without the valence electrons' spin–orbit coupling, with a core electron taken out of one atom in a supercell of 78 atoms, and the valence electrons relaxed (ΔSCF)", "program": "dft", "known_error": "In our tests without moments, this calculation in HSE06 missed 25 measured lines of B to Ti by 0.45 eV on average, mostly on the low side."}, "notes": ["The hole leaves the supercell charged. The DFT code adds 0.35 eV for its periodic images, with the electrons' permittivity of 4.5 to 7.1 that it gives in r²SCAN.", "Counted from the valence band's top, an energy tells as much of that top as of the atom's charge, and a spectrum that is counted from the Fermi level would lie higher.", "The sites of O are numbered as the structure lists them, and a value without a site is the mean over its atoms.", "The energies are the calculation's own, with no measured line to set their scale. In the supercell, the DFT code's search for a lower state of the electrons was off. Satellites, vibrations and surfaces are left out.", "The remaining notes are on the crystal's structure and ground state.", "In our tests on oxides, the gap in r²SCAN with a U missed measured ones by 0.5 eV on average, and was about as often too wide as too narrow.", "A U works against bonds between atoms of Mo or W, and favours moments in their place: in our tests with r²SCAN, it removed the pairs of MoO₂'s measured structure, and took the real La₂Mo₂O₇ from 9 to 67 meV per atom above the hull. This crystal has such bonds, so its energy above the hull is probably too high."], "values": {"binding_energy_from_the_valence_band_top_eV": 528.24, "binding_energy_from_the_valence_band_top_by_site_eV": {"O1": 528.42, "O2": 528.22, "O3": 528.45, "O4": 527.98}, "counted_from": "the valence band's top"}, "structure": {"cell": {"a": 5.773, "c": 9.91}, "sites": [["Zn", "2b", "1/3", "2/3", 0], ["Zn", "2b", "1/3", "2/3", 0.4318], ["Mo", "6c", 0.1454, 0.8546, 0.6982], ["O", "2a", 0, 0, 0.0554], ["O", "2b", "1/3", "2/3", 0.8039], ["O", "6c", 0.1669, 0.8331, 0.3146], ["O", "6c", 0.4882, 0.5118, 0.5831]], "relaxed_in": "r²SCAN+U (U = 2.7 eV on Mo)", "starting_structure": "a measured one from the Crystallography Open Database"}, "ground_state": {"method": "r²SCAN+U", "program": "dft", "energy_above_hull_meV_per_atom": 94, "magnetic_order": "none"}, "notes_on_the_results": {"notes": ["The same calculation in plain r²SCAN gives a mean of 529.45 eV. Part of that difference is the core's own, and alike in all of the element's crystals."]}, "run_times": {"this_property": ["HSE06 single point (26 atoms, 24 k-points): 42 s on 16 vCPUs (AMD EPYC).", "r²SCAN DFPT permittivity and Born charges with their ground state (26 atoms, 75 k-points, 144-point k-mesh for the field's response in a reduced basis): 2.0 min on 16 vCPUs (AMD EPYC).", "pydefect, image-charge correction: 2 s on 4 vCPUs (Intel Xeon).", "HSE06 ΔSCF core-level binding energy from a ground state and a spin-polarised core-hole run, 4 runs (78 atoms, 2×2×2 k-mesh): 7.4 to 36 min each on 32 vCPUs, summing to 98 min.", "r²SCAN+U single point (26 atoms, 24 k-points): 9 s on 4 vCPUs (AMD EPYC).", "r²SCAN single point (26 atoms, 24 k-points): 7 s on 4 vCPUs (AMD EPYC).", "r²SCAN ΔSCF core-level binding energy from a ground state and a spin-polarised core-hole run, 4 runs (78 atoms, 2×2×2 k-mesh): 34 to 55 s each on 16 vCPUs (AMD EPYC), summing to 3.0 min.", "Together these used 54 vCPU-hours."]}}